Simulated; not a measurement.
{"formula": "NdCu2Ge2", "space_group": "I4/mmm", "property": "optical response and colour of a metal", "method": {"name": "r²SCAN", "program": "our DFT code", "known_error": "In our tests on 21 metals, its reflectance near 633 nm missed the measured one by 4 percentage points in the median, but by 19 to 28 in copper, TiN and AuAl₂, and in an earlier test by 38 in VN."}, "notes": ["The spectrum is that of independent particles, without local fields or spin–orbit coupling. The free electrons' damping isn't calculated, but taken as 0.1 eV. The transitions between bands are smeared by 0.1 eV, and their lifetimes, which would smooth peaks and dips, are left out.", "A reflectance is a flat surface's at normal incidence, and the colour is that of its mirror reflection in daylight. They and ε are means over polarisations. The film is free-standing and has that mean ε, and the sunlight is AM1.5G. The sphere is far smaller than the wavelength, and a value for a range is a mean over photon energy.", "r²SCAN puts the filled d bands of Cu too high, so any transitions from them begin too low, in a true metal by some tenths of an eV. The 4f electrons of Nd are held in the core, so every transition from or to them is missing.", "The lowest plasmon is taken as the first energy at which ε₁ rises through zero with an ε₂ under 2, or under 5 if that zero is sharp. The strongest peak of energy loss can lie far higher. Over 8 eV ε₁ often grazes zero, so the plasmon can be many eV wide, and another zero could have counted. Its energy hasn't been tested against measurement.", "The remaining notes are on the crystal's structure and ground state.", "Nd is calculated as trivalent, with its 4f electrons held in the core, so their moment and levels are left out. Its PAW file is pslibrary's, regenerated with an added f projector that was set by agreement with VASP."], "values": {"unscreened_plasma_energy_of_free_electrons_eV": 5.16, "polarisation_of_plasmon_and_onset": "none, as they are those of the mean ε", "lowest_plasmon_eV": 15.41, "interband_onset_eV": null, "reflectance_percent": {"450 nm": 50, "550 nm": 47, "633 nm": 52, "650 nm": 53}, "permittivity_at_633_nm": {"ε1": -0.75, "ε2": 17}, "interband_ε2": {"0.5 eV": 13, "0.75 eV": 15, "1 eV": 25, "1.25 eV": 26, "1.5 eV": 21, "2 eV": 16, "3 eV": 13, "5 eV": 9.8}, "plasmonic_quality_−ε1/ε2_at_633_nm": 0.05, "colour_CIELAB": {"L*": 75, "a*": 4, "b*": -1, "C*": 4}, "sunlight_absorbed_by_an_opaque_piece_percent": 45, "daylight_through_a_10_nm_film_percent": 29, "width_of_hyperbolic_range_eV": 0.0, "absorption_of_a_small_sphere_in_water_um2_per_um3": {"400 to 700 nm": 16, "700 to 1350 nm": 6.0}, "mean_interband_ε2_from_800_to_2500_nm": 21}, "structure": {"cell": {"a": 4.137, "c": 10.188}, "sites": [["Nd", "2a", 0, 0, 0], ["Cu", "4d", 0, 0.5, 0.25], ["Ge", "4e", 0, 0, 0.3768]], "relaxed_in": "r²SCAN", "starting_structure": "a calculated one from the Materials Project"}, "ground_state": {"method": "r²SCAN", "program": "our DFT code", "energy_above_hull_meV_per_atom": 0, "magnetic_order_without_4f_moments": "none"}, "notes_on_the_results": {"notes": ["The free electrons' plasma energy is 5.16 eV (5.1 across c and 5.2 along c). The mean ε₁ first rises through zero at 1.03 eV, but with an ε₂ of 28 that is too damped to count as a plasmon. The lowest zero that is sharp, or has little loss, is the plasmon at 15.41 eV.", "Up to 8 eV, the mean ε₂ of the transitions between bands has a local peak of 27 at 1.2 eV. It is already over 1 at 0.3 eV, the lowest energy that is looked at, so no onset is given. A clear window, in which it stays under 1 just above the plasmon, is looked for only where the plasmon lies under 5 eV.", "At 633 nm, by axis, ε is 1.6 + 16i across c and −5.5 + 17i along c. Depending on the polarisation, it reflects 49% across c and 58% along c, a contrast of 10 points by the unrounded values.", "The absorption of a small sphere of it in water has no strong, clear peak between 0.5 and 5 eV, but rises to 49 μm² per μm³ by 5 eV. The sphere's plasmon needs ε₁ near −3.5 and a small ε₂.", "From 3.11 eV to 4.06 eV, ε₁ is negative for one polarisation and positive for another, and that is the widest of several such stretches. But to count as hyperbolic it has to be larger in size than ε₂ in both, and no such range is 0.05 eV wide. Within that stretch it comes nearest at 3.74 eV, where ε is 1.5 + 10i across c and −1.4 + 9.3i along c."]}, "run_times": {"this_property": ["Our DFT code, r²SCAN single point with independent-particle optics (5 atoms, 864 k-points, 32 empty bands): 4.8 min on 4 vCPUs (AMD EPYC)."]}}